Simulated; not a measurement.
{"formula": "GdFe2", "space_group": "Fd-3m", "property": "relaxed structure and ground state", "method": {"name": "r²SCAN", "program": "dft", "in_general": "The crystal is relaxed with density functional theory in a plane-wave PAW code, using r²SCAN, a meta-GGA functional, with spin. DFT starts from a learned potential's guess (PET-MAD or PET-OMat) where that lies near the starting structure, and from the starting structure too where the guess goes far. A few collinear magnetic orders are tried wherever a moment survives, and the relaxation keeps the starting symmetry unless such an order lowers it. All this is at 0 K, for perfectly ordered crystals, without zero-point energy, spin–orbit coupling, a Hubbard U or long-range dispersion forces.", "caveats": ["In our tests r²SCAN made most magnetic metals' net moments too large, a few by over half. A weak moment can be several times too large, and even a large one may not be real.", "r²SCAN puts the magnetic metals Cr, Fe and Co too low in energy beside many of their compounds, so one that has been made can seem unstable, most of all where that element is among its competing phases. In our tests, the formation energies of CoSb, Co₂P, Zr₂Co, HfCo₂, FeGe, FeSi and Cr₃Si lay about 0.1 to 0.2 eV per atom above measured ones, but those of Pt's alloys with Cr or Fe (CrPt₃, FePt, FePt₃ and Fe₃Pt) lay about as far below."]}, "notes": ["r²SCAN puts the magnetic metals Cr, Fe and Co too low in energy beside many of their compounds, so one that has been made can seem unstable, most of all where that element is among its competing phases. In our tests, the formation energies of CoSb, Co₂P, Zr₂Co, HfCo₂, FeGe, FeSi and Cr₃Si lay about 0.1 to 0.2 eV per atom above measured ones, but those of Pt's alloys with Cr or Fe (CrPt₃, FePt, FePt₃ and Fe₃Pt) lay about as far below.", "In our tests r²SCAN made most magnetic metals' net moments too large, a few by over half. A weak moment can be several times too large, and even a large one may not be real."], "values": {"volume_Å3_per_atom": 16.77, "density_g_per_cm3": 8.88, "formation_energy_eV_per_atom": 0.002, "cohesive_energy_eV_per_atom": 4.45, "band_gap_eV": 0.0, "magnetic_order": "ferrimagnetic", "net_spin_moment_μB_per_formula_unit": 3.36, "largest_atomic_spin_moment_μB": 7.62}, "structure": {"origin_choice": 2, "cell": {"a": 7.383}, "sites": [["Gd", "8a", 0.125, 0.125, 0.125], ["Fe", "16d", 0.5, 0.5, 0.5]], "relaxed_in": "r²SCAN", "starting_structure": "a calculated one from the Materials Project", "before_relaxation": {"space_group": "Fd-3m", "origin_choice": 2, "cell": {"a": 7.38}, "sites": [["Gd", "8a", 0.125, 0.125, 0.125], ["Fe", "16d", 0.5, 0.5, 0.5]]}}, "notes_on_the_results": {"notes": ["Relaxed GdFe₂: space group Fd-3m, 6 atoms in the primitive cell, 16.77 Å³ per atom, 8.88 g/cm³", "Neighbours: Gd has 12 Fe at 3.06 Å and 4 Gd at 3.20 Å. Fe has 6 Fe at 2.61 Å and 6 Gd at 3.06 Å [icosahedron].", "Formation energy: 0.002 eV per atom, from ferromagnetic hcp Gd (space group P6_3/mmc) and ferromagnetic bcc Fe (space group Im-3m).", "Cohesive energy: 4.45 eV per atom, from free atoms. The elements' own are Gd 4.02, Fe 4.67. The calculated values leave out spin–orbit coupling, which lowers the cohesive energy of this crystal by 0.04 eV per atom, to 4.41. That estimate has only the changes in the elements' own cohesive energies.", "Magnetism: ferrimagnetic, with a net moment of 3.36 μB per formula unit (μ₀M = 0.778 T). Spins are parallel out to 2.61 Å, and opposed in all of the Fe–Gd pairs at 3.06 Å and in none of the Gd–Gd pairs at 3.20 Å. The moments within atomic spheres, whose radii are about 0.4 of each atom's shortest bond and so grow with it, are Gd 7.62, Fe −2.64 μB.", "This is the lowest state found from 12 collinear starts. On the structure relaxed from parallel spins, rougher runs with fewer k-points give the states these energies in meV per Gd or Fe atom, by the share of pairs that are opposed: this order (none of Fe–Fe at 2.60 Å, none of Gd–Gd at 3.18 Å and all of Fe–Gd at 3.04 Å), −203; none of Fe–Fe at 2.60 Å, all of Gd–Gd at 3.18 Å and half of Fe–Gd at 3.04 Å, −97; 1/4 of Fe–Fe at 2.60 Å, 1/4 of Gd–Gd at 3.18 Å and 3/8 of Fe–Gd at 3.04 Å, −16.7; parallel, 0. With each relaxed and with the full k-points, this state lies 206 meV per Gd or Fe atom below parallel spins. The list leaves out further states, from −16.5 up.", "Band gap (r²SCAN): none, so it is a metal. The density of states at the Fermi level, averaged over about 0.1 eV, is 0.85 per eV per atom. Its spin polarisation is 60%, in favour of the majority spin."]}, "run_times": {"this_calculation": ["r²SCAN single point, 16 runs (spin-polarised): from 7 s (6 atoms, 5×5×5 k-mesh) to 26 s (12 atoms, 256 k-points, light settings) on 4 vCPUs (AMD EPYC), summing to 3.8 min.", "r²SCAN single point, 2 runs (12 atoms, 216 k-points, spin-polarised, light settings): 14 to 26 s each on 16 vCPUs (AMD EPYC).", "r²SCAN relaxation, 3 runs (6 atoms, spin-polarised, 5 steps): from 7 s (7×7×7 k-mesh) to 18 s (432 k-points) on 4 vCPUs (AMD EPYC), summing to 42 s.", "r²SCAN relaxation (12 atoms, 245 k-points, spin-polarised, 7 steps): 54 s on 16 vCPUs (AMD EPYC).", "r²SCAN single point with band energies (6 atoms, 1,024 k-points, bands at 96 k-points, spin-polarised): 23 s on 4 vCPUs (AMD EPYC).", "Together these used 45 vCPU-minutes."]}}